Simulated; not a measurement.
{"series": "Ions by the loss of Br from SnBrX, in the gas", "what_changes": "the ligand X", "about": "These values are gathered from the members' own records, and the series may have further members that aren't given here. A pair of members is compared in the methods that have both. The methods disagree on it if two put it in opposite orders, each by more than any stated margin, and it's otherwise too close to tell if one is within that margin. Signs are counted likewise. A percentage is null where the mean size is within the margin. Agreement between methods doesn't show that they're right.", "quantities": [{"quantity": "the threshold at 0 K of dissociative attachment, with the electron on what is lost, in eV", "methods_and_checks": ["A threshold is the least energy that an electron has to bring for the parts at rest, with no barrier or resonance calculated, and a negative one means that the step gives out energy. Single points in PySCF, in a triple-zeta basis with diffuse functions (quadruple zeta for CCSD(T)), on ωB97X-D3(BJ) structures, with a shared spin–orbit shift and, unless the value is vertical, zero-point energy. A member may never have been made. Each ion has the lowest form that any start reached. Other isomers weren't searched for, and may lie lower. Thresholds of attachment aren't checked against measurements."], "members": [{"member": "e⁻ + SnHBr → SnH + Br⁻ (X = H)", "ωB97M-V": -0.01, "PBE0-D3(BJ)": 0.08, "r²SCAN-D4": 0.06, "B2GP-PLYP-D3(BJ)": 0.1, "CCSD(T)": 0.0}, {"member": "e⁻ + SnMeBr → SnMe + Br⁻ (X = Me)", "ωB97M-V": 0.13, "PBE0-D3(BJ)": 0.2, "r²SCAN-D4": 0.18, "B2GP-PLYP-D3(BJ)": 0.23, "CCSD(T)": 0.15}, {"member": "e⁻ + SnFBr → SnF + Br⁻ (X = F)", "ωB97M-V": 0.15, "PBE0-D3(BJ)": 0.23, "r²SCAN-D4": 0.24, "B2GP-PLYP-D3(BJ)": 0.26, "CCSD(T)": 0.18}, {"member": "e⁻ + SnClBr → SnCl + Br⁻ (X = Cl)", "ωB97M-V": 0.04, "PBE0-D3(BJ)": 0.13, "r²SCAN-D4": 0.13, "B2GP-PLYP-D3(BJ)": 0.16, "CCSD(T)": 0.07}, {"member": "e⁻ + SnBr2 → SnBr + Br⁻ (X = Br)", "ωB97M-V": 0.01, "PBE0-D3(BJ)": 0.1, "r²SCAN-D4": 0.09, "B2GP-PLYP-D3(BJ)": 0.13, "CCSD(T)": 0.03}, {"member": "e⁻ + SnBrI → SnI + Br⁻ (X = I)", "ωB97M-V": -0.05, "PBE0-D3(BJ)": 0.04, "r²SCAN-D4": 0.02, "B2GP-PLYP-D3(BJ)": 0.07, "CCSD(T)": -0.03}], "agreement": {"margin": 0.05, "all methods": {"on_each_member's_sign": {"agree": 2, "disagree": 0, "too_close_to_tell": 4}, "on_each_pair's_order": {"agree": 9, "disagree": 0, "too_close_to_tell": 6}}, "PBE0-D3(BJ) against ωB97M-V": {"on_each_member's_sign": {"agree": 2, "disagree": 0, "too_close_to_tell": 4}, "on_each_pair's_order": {"agree": 10, "disagree": 0, "too_close_to_tell": 5}, "mean_difference": 0.085, "mean_absolute_difference_as_percent_of_the_mean_size": 130.8, "mean_absolute_difference_in_changes_between_members_as_percent_of_their_mean_size": 9.0}, "r²SCAN-D4 against ωB97M-V": {"on_each_member's_sign": {"agree": 2, "disagree": 0, "too_close_to_tell": 4}, "on_each_pair's_order": {"agree": 9, "disagree": 0, "too_close_to_tell": 6}, "mean_difference": 0.075, "mean_absolute_difference_as_percent_of_the_mean_size": 115.4, "mean_absolute_difference_in_changes_between_members_as_percent_of_their_mean_size": 18.6}, "B2GP-PLYP-D3(BJ) against ωB97M-V": {"on_each_member's_sign": {"agree": 2, "disagree": 0, "too_close_to_tell": 4}, "on_each_pair's_order": {"agree": 10, "disagree": 0, "too_close_to_tell": 5}, "mean_difference": 0.113, "mean_absolute_difference_as_percent_of_the_mean_size": 174.4, "mean_absolute_difference_in_changes_between_members_as_percent_of_their_mean_size": 9.7}, "CCSD(T) against ωB97M-V": {"on_each_member's_sign": {"agree": 2, "disagree": 0, "too_close_to_tell": 4}, "on_each_pair's_order": {"agree": 10, "disagree": 0, "too_close_to_tell": 5}, "mean_difference": 0.0217, "mean_absolute_difference_as_percent_of_the_mean_size": 33.3, "mean_absolute_difference_in_changes_between_members_as_percent_of_their_mean_size": 9.0}}}, {"quantity": "the threshold at 0 K of dissociative ionisation, in eV", "methods_and_checks": ["A threshold is the least energy that an electron has to bring for the parts at rest, with no barrier or resonance calculated, and a negative one means that the step gives out energy. Single points in PySCF, in a triple-zeta basis with diffuse functions (quadruple zeta for CCSD(T)), on ωB97X-D3(BJ) structures, with a shared spin–orbit shift and, unless the value is vertical, zero-point energy. A member may never have been made. Each ion has the lowest form that any start reached. Other isomers weren't searched for, and may lie lower. The check that follows covers only the members that are marked as within it. On 16 measured thresholds of dissociative ionisation (of halomethanes, three hydrides and three carbonyls), ωB97M-V is off by a mean of 0.25 eV (2.1%), which passes the limit of 3% that was set beforehand, as do its trends."], "members": [{"member": "e⁻ + SnHBr → SnH⁺ + Br + 2 e⁻ (X = H)", "ωB97M-V": 10.5, "PBE0-D3(BJ)": 10.7, "r²SCAN-D4": 10.85, "B2GP-PLYP-D3(BJ)": 10.6, "CCSD(T)": 10.57}, {"member": "e⁻ + SnMeBr → SnMe⁺ + Br + 2 e⁻ (X = Me)", "ωB97M-V": 10.09, "PBE0-D3(BJ)": 10.25, "r²SCAN-D4": 10.38, "B2GP-PLYP-D3(BJ)": 10.19, "CCSD(T)": 10.19}, {"member": "e⁻ + SnFBr → SnF⁺ + Br + 2 e⁻ (X = F)", "ωB97M-V": 10.61, "PBE0-D3(BJ)": 10.78, "r²SCAN-D4": 10.9, "B2GP-PLYP-D3(BJ)": 10.7, "CCSD(T)": 10.68}, {"member": "e⁻ + SnClBr → SnCl⁺ + Br + 2 e⁻ (X = Cl)", "ωB97M-V": 10.43, "PBE0-D3(BJ)": 10.59, "r²SCAN-D4": 10.69, "B2GP-PLYP-D3(BJ)": 10.52, "CCSD(T)": 10.49}, {"member": "e⁻ + SnBr2 → SnBr⁺ + Br + 2 e⁻ (X = Br)", "ωB97M-V": 10.34, "PBE0-D3(BJ)": 10.48, "r²SCAN-D4": 10.58, "B2GP-PLYP-D3(BJ)": 10.41, "CCSD(T)": 10.39}, {"member": "e⁻ + SnBrI → SnI⁺ + Br + 2 e⁻ (X = I)", "ωB97M-V": 10.21, "PBE0-D3(BJ)": 10.32, "r²SCAN-D4": 10.41, "B2GP-PLYP-D3(BJ)": 10.24, "CCSD(T)": 10.21}], "agreement": {"margin": 0.05, "all methods": {"on_each_member's_sign": {"agree": 6, "disagree": 0}, "on_each_pair's_order": {"agree": 13, "disagree": 0, "too_close_to_tell": 2}}, "PBE0-D3(BJ) against ωB97M-V": {"on_each_member's_sign": {"agree": 6, "disagree": 0}, "on_each_pair's_order": {"agree": 15, "disagree": 0}, "mean_difference": 0.157, "mean_absolute_difference_as_percent_of_the_mean_size": 1.5, "mean_absolute_difference_in_changes_between_members_as_percent_of_their_mean_size": 15.2}, "r²SCAN-D4 against ωB97M-V": {"on_each_member's_sign": {"agree": 6, "disagree": 0}, "on_each_pair's_order": {"agree": 13, "disagree": 0, "too_close_to_tell": 2}, "mean_difference": 0.272, "mean_absolute_difference_as_percent_of_the_mean_size": 2.6, "mean_absolute_difference_in_changes_between_members_as_percent_of_their_mean_size": 26.1}, "B2GP-PLYP-D3(BJ) against ωB97M-V": {"on_each_member's_sign": {"agree": 6, "disagree": 0}, "on_each_pair's_order": {"agree": 14, "disagree": 0, "too_close_to_tell": 1}, "mean_difference": 0.08, "mean_absolute_difference_as_percent_of_the_mean_size": 0.8, "mean_absolute_difference_in_changes_between_members_as_percent_of_their_mean_size": 12.4}, "CCSD(T) against ωB97M-V": {"on_each_member's_sign": {"agree": 6, "disagree": 0}, "on_each_pair's_order": {"agree": 14, "disagree": 0, "too_close_to_tell": 1}, "mean_difference": 0.0583, "mean_absolute_difference_as_percent_of_the_mean_size": 0.6, "mean_absolute_difference_in_changes_between_members_as_percent_of_their_mean_size": 16.0}}}, {"quantity": "the threshold at 0 K of dissociative attachment, with the electron on what remains, in eV", "methods_and_checks": ["A threshold is the least energy that an electron has to bring for the parts at rest, with no barrier or resonance calculated, and a negative one means that the step gives out energy. Single points in PySCF, in a triple-zeta basis with diffuse functions (quadruple zeta for CCSD(T)), on ωB97X-D3(BJ) structures, with a shared spin–orbit shift and, unless the value is vertical, zero-point energy. A member may never have been made. Each ion has the lowest form that any start reached. Other isomers weren't searched for, and may lie lower. Thresholds of attachment aren't checked against measurements."], "members": [{"member": "e⁻ + SnHBr → SnH⁻ + Br (X = H)", "ωB97M-V": 2.14, "PBE0-D3(BJ)": 2.13, "r²SCAN-D4": 2.06, "B2GP-PLYP-D3(BJ)": 2.25, "CCSD(T)": 2.09}, {"member": "e⁻ + SnMeBr → SnMe⁻ + Br (X = Me)", "ωB97M-V": 2.54, "PBE0-D3(BJ)": 2.53, "r²SCAN-D4": 2.47, "B2GP-PLYP-D3(BJ)": 2.63, "CCSD(T)": 2.48}, {"member": "e⁻ + SnFBr → SnF⁻ + Br (X = F)", "ωB97M-V": 2.33, "PBE0-D3(BJ)": 2.34, "r²SCAN-D4": 2.34, "B2GP-PLYP-D3(BJ)": 2.44, "CCSD(T)": 2.33}, {"member": "e⁻ + SnClBr → SnCl⁻ + Br (X = Cl)", "ωB97M-V": 1.97, "PBE0-D3(BJ)": 2.02, "r²SCAN-D4": 2.01, "B2GP-PLYP-D3(BJ)": 2.09, "CCSD(T)": 1.97}, {"member": "e⁻ + SnBr2 → SnBr⁻ + Br (X = Br)", "ωB97M-V": 1.87, "PBE0-D3(BJ)": 1.93, "r²SCAN-D4": 1.92, "B2GP-PLYP-D3(BJ)": 2.0, "CCSD(T)": 1.86}, {"member": "e⁻ + SnBrI → SnI⁻ + Br (X = I)", "ωB97M-V": 1.7, "PBE0-D3(BJ)": 1.78, "r²SCAN-D4": 1.77, "B2GP-PLYP-D3(BJ)": 1.86, "CCSD(T)": 1.7}], "agreement": {"margin": 0.05, "all methods": {"on_each_member's_sign": {"agree": 6, "disagree": 0}, "on_each_pair's_order": {"agree": 14, "disagree": 0, "too_close_to_tell": 1}}, "PBE0-D3(BJ) against ωB97M-V": {"on_each_member's_sign": {"agree": 6, "disagree": 0}, "on_each_pair's_order": {"agree": 15, "disagree": 0}, "mean_difference": 0.03, "mean_absolute_difference_as_percent_of_the_mean_size": 1.8, "mean_absolute_difference_in_changes_between_members_as_percent_of_their_mean_size": 12.2}, "r²SCAN-D4 against ωB97M-V": {"on_each_member's_sign": {"agree": 6, "disagree": 0}, "on_each_pair's_order": {"agree": 14, "disagree": 0, "too_close_to_tell": 1}, "mean_difference": 0.00333, "mean_absolute_difference_as_percent_of_the_mean_size": 2.5, "mean_absolute_difference_in_changes_between_members_as_percent_of_their_mean_size": 19.8}, "B2GP-PLYP-D3(BJ) against ωB97M-V": {"on_each_member's_sign": {"agree": 6, "disagree": 0}, "on_each_pair's_order": {"agree": 15, "disagree": 0}, "mean_difference": 0.12, "mean_absolute_difference_as_percent_of_the_mean_size": 5.7, "mean_absolute_difference_in_changes_between_members_as_percent_of_their_mean_size": 7.3}, "CCSD(T) against ωB97M-V": {"on_each_member's_sign": {"agree": 6, "disagree": 0}, "on_each_pair's_order": {"agree": 15, "disagree": 0}, "mean_difference": -0.02, "mean_absolute_difference_as_percent_of_the_mean_size": 1.0, "mean_absolute_difference_in_changes_between_members_as_percent_of_their_mean_size": 8.0}}}]}